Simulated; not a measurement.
{"formula": "LiCuZrS3", "space_group": "P2_1/m", "property": "band gap", "method": {"name": "HSE06, without phonons or spin–orbit coupling, but for the values that name the coupling", "program": "dft", "known_error": "In our tests on nine compounds of Cu with an early transition metal, HSE06 was usually too wide, by 0.3 eV on average, and in two such oxides of Ag it was within 0.25."}, "notes": ["HSE06's band edges were sought on its k-mesh, at points where the ground state's bands lie at or near their edges, and where its own levels pointed to a narrower gap. So a place that symmetry doesn't fix is usually taken from those bands, and is only rough.", "Coordinates of k are in the reciprocal axes of the conventional cell."], "structure": {"cell": {"a": 7.561, "b": 3.503, "c": 8.082, "beta": 102.99}, "sites": [["Li", "2e", 0.1395, 0.25, 0.1626], ["Cu", "2e", 0.5941, 0.25, 0.5902], ["Zr", "2e", 0.6873, 0.25, 0.2334], ["S", "2e", 0.1026, 0.25, 0.8506], ["S", "2e", 0.2551, 0.25, 0.507], ["S", "2e", 0.5741, 0.25, 0.8647]], "relaxed_in": "r²SCAN", "starting_structure": "a calculated one from the Alexandria database"}, "values": {"band_gap_eV": 1.13, "gap_type": "indirect", "valence_top_at": "Γ", "conduction_bottom_at": "zone-boundary point k = (0, 0, 0.5)", "least_direct_gap_eV": 1.34, "least_direct_gap_at": "near k = (0.01, 0, −0.32)", "band_gap_with_spin_orbit_eV": 1.12}, "ground_state": {"method": "r²SCAN", "program": "dft", "energy_above_hull_meV_per_atom": 72, "band_gap_eV": 0.6, "magnetic_order": "none"}, "notes_on_the_results": {"notes": ["The gap with spin–orbit coupling is HSE06's, less the 0.01 eV that the coupling takes from the gap in r²SCAN on this structure.", "The remaining notes are on the crystal's structure and ground state.", "Started from a learned potential's guess instead, DFT relaxes the crystal into another form, with space group P2_1/m and 18.09 Å³ per atom, which is 4 meV per atom lower.", "The crystal lies 72 meV per atom above another structure of this formula, one from our own calculations in space group P2_1/m too but with its atoms arranged differently."]}, "run_times": {"this_property": ["HSE06 single point with band energies (12 atoms, 80 k-points, bands at 3 k-points): 14 s on 16 vCPUs (AMD EPYC).", "r²SCAN+SOC single point with band energies (12 atoms, 72 k-points, with a search for the band edges over many further k-points): 16 s on 16 vCPUs (Intel Xeon).", "Together these used 8.0 vCPU-minutes.", "Of these, the runs added for a study of the band edges with spin–orbit coupling (methods run: r²SCAN+SOC) used 4.3 vCPU-minutes.", "A calculation may also rest on runs that weren't added for it."]}}